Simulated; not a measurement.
{"formula": "CuTaF6", "space_group": "R-3", "property": "Seebeck coefficient against doping and temperature", "of": {"carriers": "holes"}, "method": {"name": "Boltzmann equation at a constant relaxation time, on r²SCAN's bands with spin–orbit coupling", "program": "The DFT code and BoltzTraP2 26.3.1", "known_error": "In our only tests with gaps over 1 eV in r²SCAN, on three oxides and TiCoSb, whose gaps reach 2.2 eV, it fell short of all 14 measured coefficients, typically by a third."}, "notes": ["BoltzTraP2 interpolated the bands from 99 k-points that symmetry leaves distinct, and misses further points near the edges by about 1 meV.", "Each mass is that of one parabolic band with as many holes and the same conductivity or Seebeck coefficient. Those are of the holes alone, and count the undoped crystal's own among them.", "The values without an axis are for grains of all orientations side by side.", "While one sign of carrier conducts, the coefficient depends on how the relaxation time changes with energy, and not on its length. The second set of values has scattering in proportion to the density of states, which in doped crystals missed measurements by more, nearly always falling short, and sometimes had the wrong sign.", "Doping only moves the Fermi level in the static crystal's bands, which is crude at 10²¹ per cm³. Phonon drag and polarons are left out, and whether the crystal can be so doped or so heated isn't calculated.", "The remaining notes are on the crystal's structure and ground state.", "r²SCAN puts Cu's and Ag's filled d levels too high, so such a compound's gap is typically 1 to 2 eV too narrow, and can close."], "caution": "Some of these results are doubtful; see the notes after them.", "structure": {"cell": {"a": 5.181, "c": 14.445}, "sites": [["Cu", "3a", 0, 0, 0], ["Ta", "3b", 0, 0, 0.5], ["F", "18f", 0.0219, 0.3772, 0.2438]], "relaxed_in": "r²SCAN", "starting_structure": "a calculated one from the Alexandria database"}, "values": {"net_doping_per_cm3": [1e+18, 1e+19, 1e+20, 1e+21], "seebeck_coefficient_microvolt_per_K": {"300 K": [861, 662, 464, 265], "600 K": [890, 694, 496, 296], "900 K": [314, 611, 503, 304]}, "seebeck_coefficient_with_scattering_by_density_of_states_microvolt_per_K": {"300 K": [846, 648, 450, 254], "600 K": [894, 699, 500, 302], "900 K": [225, 595, 511, 313]}, "seebeck_coefficient_by_axis_microvolt_per_K": {"a": {"300 K": [858, 659, 461, 262], "600 K": [888, 693, 494, 294], "900 K": [201, 581, 502, 304]}, "c": {"300 K": [866, 668, 469, 270], "600 K": [894, 696, 498, 298], "900 K": [569, 664, 505, 306]}}, "conductivity_over_relaxation_time_1e18_per_ohm_m_s": {"300 K": [0.0039, 0.039, 0.39, 3.8], "600 K": [0.0026, 0.026, 0.26, 2.6], "900 K": [0.011, 0.023, 0.2, 1.9]}, "conductivity_over_relaxation_time_by_axis_1e18_per_ohm_m_s": {"a": {"300 K": [0.0038, 0.038, 0.37, 3.6], "600 K": [0.0025, 0.025, 0.25, 2.4], "900 K": [0.012, 0.022, 0.18, 1.8]}, "c": {"300 K": [0.0043, 0.043, 0.43, 4.2], "600 K": [0.003, 0.029, 0.29, 2.9], "900 K": [0.01, 0.025, 0.22, 2.2]}}, "undoped_seebeck_coefficient_microvolt_per_K": {"600 K": 328, "900 K": 228}, "undoped_seebeck_coefficient_with_scattering_by_density_of_states_microvolt_per_K": {"600 K": 146, "900 K": 130}, "undoped_seebeck_coefficient_by_axis_microvolt_per_K": {"a": {"600 K": 147, "900 K": 106}, "c": {"600 K": 777, "900 K": 523}}, "undoped_conductivity_over_relaxation_time_1e18_per_ohm_m_s": {"600 K": 0.00017, "900 K": 0.011}, "undoped_conductivity_over_relaxation_time_by_axis_1e18_per_ohm_m_s": {"a": {"600 K": 0.00018, "900 K": 0.011}, "c": {"600 K": 0.00015, "900 K": 0.0093}}, "undoped_carriers_of_each_sign_per_cm3": {"600 K": 4.2e+16, "900 K": 3.5e+18}, "fermi_level_below_the_valence_band_top_eV": {"300 K": [-0.21, -0.15, -0.09, -0.03], "600 K": [-0.46, -0.34, -0.23, -0.1], "900 K": [-0.62, -0.54, -0.37, -0.19]}, "conductivity_mass_in_electron_masses": {"300 K": [7.2, 7.2, 7.2, 7.4], "600 K": [11, 11, 11, 11], "900 K": [14, 14, 14, 15]}, "seebeck_mass_in_electron_masses": {"300 K": [17, 17, 17, 17], "600 K": [11, 11, 11, 11], "900 K": [7.9, 7.9, 7.8, 7.6]}, "highest_power_factor_over_relaxation_time_1e10_W_per_m_K2_s": {"300 K": 27, "600 K": 22, "900 K": 18}, "doping_at_that_power_factor_per_cm3": {"300 K": 1e+21, "600 K": 1e+21, "900 K": 1e+21}, "seebeck_coefficient_at_that_power_factor_microvolt_per_K": {"300 K": 265, "600 K": 296, "900 K": 304}, "gap_of_these_bands_eV": 1.24}, "ground_state": {"method": "r²SCAN", "program": "dft", "energy_above_hull_meV_per_atom": 55, "magnetic_order": "none"}, "notes_on_the_results": {"notes": ["The undoped crystal's own electrons and holes change the coefficient by 10 μV/K or more up to 10¹⁹ per cm³ at 900 K, and the second set's often at heavier doping and lower temperature too. Those values hang on the gap, and on giving electrons and holes the same relaxation time. r²SCAN usually makes a gap too narrow. HSE06 gives these bands a gap of 2.69 eV.", "The holes are so heavy that they may hop rather than move in bands, which the calculation assumes.", "The bands have a gap of 1.24 eV, against a gap of 1.33 eV without spin–orbit coupling.", "Within 0.3 eV of their top, the valence bands have maxima at the zone-boundary point k = (0.5, 0, 0.5) (one valley), at the zone-boundary point k = (0, 0, 1.5) (one valley, shared by 2 bands, 0.01 eV lower) and at the zone-boundary point k = (0.5, 0, 0.5) (3 valleys, 0.02 eV lower). Here k is in the reciprocal axes of the conventional cell. Valleys with a barrier of under 15 meV between them count as one.", "The undoped values hang on the gap, and the coefficient above all on the assumption that electrons and holes have the same relaxation time. At 600 K they hold only for a perfect crystal, since a real one's defects can outnumber so few carriers. At 600 K the coefficient can be tens of μV/K off, since the sums count no state over 18 kT from the Fermi level. At 300 K the gap is too wide for the sums to give them.", "The highest power factor is sought among the dopings of 10¹⁷ to 10²¹ per cm³ that give the coefficient the carriers' own sign, and leave the Fermi level within 0.5 eV of the gap. At 300, 600 and 900 K it is still rising at one of those limits."]}, "run_times": {"this_property": ["r²SCAN+SOC single point with band energies, 2 runs (8 atoms, 98 k-points): 8 s (bands at 60 k-points) and 8 s (bands at 79 k-points) on 16 vCPUs (Intel Xeon).", "BoltzTraP2, band interpolation and Boltzmann transport (8 atoms, 8 bands, 99 irreducible k-points): 6 s on 4 vCPUs (AMD EPYC).", "BoltzTraP2, band interpolation and search for valleys (8 atoms, 8 bands, 99 irreducible k-points): 2 s on 4 vCPUs (AMD EPYC).", "Together these used 4.8 vCPU-minutes."]}}